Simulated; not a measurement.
{"formula": "La3Pd2Sn7", "space_group": "Cmmm", "property": "orbital make-up of the electronic states", "method": {"name": "r²SCAN, with Löwdin's projections of the states", "program": "our DFT code", "known_error": "In our tests on 61 crystals, our DFT code and VASP agreed within 0.05 eV on a centre and 1 point on a share nine times in ten, but another choice of orbitals often changes a share by 10 to 60% of itself, and typically moves a centre by 0.1 eV, or by 0.3 for an early metal's d and 0.7 for a metal's p."}, "notes": ["Our DFT code projects the states on free atoms' orbitals, made orthogonal by Löwdin's method, and our own script averages over energy, so counts and shares are approximate.", "A shell's centre is the mean energy of the middle 80% of its filled states, over all its element's atoms, and its marks are the means around their 10% and 90% points. Its count includes its share of the bonds, so a formally empty shell has one too.", "Energies are from the Fermi level, and states are counted down to −12 eV, or −17 for La 5d, Sn 5s and Sn 5p. A shell may have gaps between its marks, so its centre is a mean and needn't be a level. Weight in a distant band can pull a mark far out, and the centre too.", "Densities of states are of both spins, and are converged to about 5%, except beside narrow peaks and in dips. Those at the Fermi level are averaged over about 0.1 eV, so beside a steep edge they take in its tail.", "The rest of the states lies in shells that aren't named, such as most elements' outer s, or in no orbital, as between the atoms. Most metals' empty p shells aren't projected on, so their neighbours' counts and shares take in part of that weight.", "The d shell of La is wide enough to take in part of the neighbours' states, so its weight in the filled states and at the Fermi level can be too high.", "The f shell of La is empty in the free atom, so its count is mixed in from other states, and its weight in the filled states and at the Fermi level depends much on the projection.", "These states are calculated without spin–orbit coupling, which would split Sn 5p."], "values": {"filled_shells": {"La 5d": {"electrons_per_atom": 2.2, "centre_eV": -2.33, "lower_mark_eV": -7.2, "upper_mark_eV": -0.4}, "La 4f": {"electrons_per_atom": 0.2, "centre_eV": -1.34, "lower_mark_eV": -4.6, "upper_mark_eV": -0.2}, "Pd 4d": {"electrons_per_atom": 9.3, "centre_eV": -3.76, "lower_mark_eV": -5.0, "upper_mark_eV": -2.2}, "Sn 5s": {"electrons_per_atom": 1.4, "centre_eV": -7.4, "lower_mark_eV": -9.5, "upper_mark_eV": -2.7}, "Sn 5p": {"electrons_per_atom": 2.6, "centre_eV": -2.76, "lower_mark_eV": -6.5, "upper_mark_eV": -0.7}}, "states_at_the_fermi_level_per_eV_per_atom": 0.33, "mean_states_per_eV_per_atom_in_ranges_from_the_fermi_level": {"−1.5 to 0 eV": 0.53, "−0.3 to 0 eV": 0.42, "0 to 0.3 eV": 0.28, "0 to 1.5 eV": 0.58}, "shares_at_the_fermi_level_percent": {"Sn 5p": 40, "La 5d": 34, "Sn 5s": 8, "Pd 4d": 7, "La 4f": 7, "the rest": 4}, "states_at_the_fermi_level_per_eV_per_atom_of_its_element": {"La 5d": 0.45, "La 4f": 0.089, "Pd 4d": 0.15, "Sn 5s": 0.047, "Sn 5p": 0.23}}, "structure": {"cell": {"a": 4.698, "b": 28.42, "c": 4.694}, "sites": [["La", "2a", 0, 0, 0], ["La", "4j", 0, 0.3171, 0.5], ["Pd", "4i", 0, 0.1298, 0], ["Sn", "2c", 0.5, 0, 0.5], ["Sn", "4i", 0, 0.2214, 0], ["Sn", "4i", 0, 0.4136, 0], ["Sn", "4j", 0, 0.086, 0.5]], "relaxed_in": "r²SCAN", "starting_structure": "a calculated one from the Alexandria database"}, "ground_state": {"method": "r²SCAN", "program": "our DFT code", "energy_above_hull_meV_per_atom": 10, "magnetic_order": "none"}, "notes_on_the_results": {"notes": ["Within 1.5 eV of the Fermi level the density of states, per eV and atom and averaged over about 0.1 eV, is highest (1.86) at the upper end of that range. Within 1.5 eV of the Fermi level it is lowest (0.27) at +0.10 eV."]}, "run_times": {"this_property": ["Our DFT code, r²SCAN single point with density of states (12 atoms, 8×8×8 k-mesh, 14×14×14 k-mesh for the density of states): 91 s on 16 vCPUs (AMD EPYC)."]}}